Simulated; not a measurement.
{"formula": "Cu2HgSnSe4", "space_group": "I-42m", "property": "vacancy", "of": {"defect": "Se vacancy", "charge": 0}, "method": {"name": "r²SCAN supercell, relaxed in a fixed cell", "program": "dft", "known_error": "In 25 pure metals the vacancy's energy was 0.3 eV from the measured one on average and up to 1.1 eV off; no alloy or metallic compound was checked, and of magnetic compounds only two oxides, whose O vacancies were 0.3 and 0.9 eV too high."}, "notes": ["It is in a supercell of 48 atoms that repeats every 10.9 Å.", "In the compound the chemical potential of Se is at most its element's, and wherever it is lower, the vacancy costs less by as much.", "The values leave out spin–orbit coupling.", "The remaining notes are on the crystal's structure and ground state.", "r²SCAN puts Cu's and Ag's filled d levels too high, so such a compound's gap is typically 0.6 to 1.1 eV too narrow, and can close."], "values": {"formation_energy_with_its_atom_put_in_its_element_eV": 1.58, "the_same_with_no_atom_moved_eV": 2.74, "element_as": "trigonal Se (space group P3_121)", "change_of_net_moment_muB": 0.0}, "structure": {"cell": {"a": 5.864, "c": 11.482}, "sites": [["Cu", "4d", 0, 0.5, 0.25], ["Hg", "2a", 0, 0, 0], ["Sn", "2b", 0, 0, 0.5], ["Se", "8i", 0.2425, 0.2425, 0.3582]], "relaxed_in": "r²SCAN", "starting_structure": "a measured one from the Crystallography Open Database"}, "ground_state": {"method": "r²SCAN", "program": "dft", "energy_above_hull_meV_per_atom": 0, "magnetic_order": "none"}, "notes_on_the_results": {"notes": ["Relaxing moves the nearest atoms: 2 Cu by 0.62 Å outwards on average; 1 Sn by 0.35 Å inwards; 1 Hg by 0.77 Å inwards. The distances that shorten by 0.4 Å or more, to under 3.6 Å, are 1 Hg–Sn from 4.15 to 2.93 Å and 1 Cu–Hg from 4.10 to 3.59 Å.", "A learned potential (PET-OMat) gave DFT its first guess, and found no other low minimum by pushing the atoms around this vacancy. Also relaxed: the same site from the undistorted crystal, 0.07 eV higher (its largest move is Cu's 0.63 Å and its shortest new contact is Cu–Hg at 3.58 Å)."]}, "run_times": {"this_property": ["The learned potential PET-OMat, relaxations of a supercell with a vacancy (47 atoms, 1 defect position): 43 s on 16 vCPUs (Intel Xeon).", "r²SCAN relaxation in a fixed cell, 3 runs (18 k-points): from 90 s (48 atoms, 6 steps) to 2.8 min (47 atoms, 8 steps) on 16 vCPUs (AMD EPYC), summing to 6.3 min.", "r²SCAN single point, 8 runs: from 56 s (47 atoms, 18 k-points) to 7.1 min (47 atoms, 140 k-points) on 16 vCPUs (AMD EPYC), summing to 23 min.", "r²SCAN single point (8 atoms, 108 k-points): 49 s on 4 vCPUs (AMD EPYC).", "Together these used 8.2 vCPU-hours.", "Its runs, timed or not, include those on the perfect crystal, but not any shared ones behind its element's energy."]}}